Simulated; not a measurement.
{"title": "A matched pair for the selective deposition of Mo: MoCl₅, with BuSH as the inhibitor, on Mo(110) and on hydroxylated cristobalite", "precursor": "MoCl₅ [molybdenum pentachloride]", "inhibitor": "BuSH [butanethiol]", "co-reactant": "H₂ [hydrogen]", "series": ["Selective deposition: MoCl₅ [molybdenum pentachloride], after BuSH [butanethiol], on two surfaces. The first is bare Mo(110), and the second is each member in turn"], "method": "Plane-wave PAW DFT, on periodic slabs. Learned potentials quenched any glass and proposed the poses and paths, and r²SCAN+rVV10 refined the lowest, so it gives the structures, bond lengths and charges. The other functionals' energies are single points on those structures, with hybrids only where the slab has a gap. A lower pose or path may exist, and only a few sorts of first reaction were searched. On a layer those were up to three sorts at what is left of the surface, and one attack on the inhibitor.", "known_errors": "Such calculations failed our test of whether they predict a measured selectivity. A kinetic rule, which we fixed beforehand, turned their energies into a call of growth on one surface, on the other, or with no selectivity. It was right for 22 of 50 published cases (44%), where always saying “no selectivity” is right for 25. Of the 25 selective cases it got 6 and had 3 backwards, and it called 9 of the other 25 selective. Where all the functionals agreed it was right for 19 of 38. On 24 further cases it got 11, as does that same guess. This tests the slabs, the energies and that rule together, and says nothing of any one energy's accuracy. The simpler comparisons of rates that are given here weren't tested themselves, and neither they nor the methods' agreement should be read as a forecast of whether or where a film grows. Each surface is one small, ideal patch, which is taken to stay as it is. A rate is that of the most reactive site that was found, however scarce, so a face with few such sites can seem as reactive as one with many. Steps, grain boundaries, dirt, later reactions, the precursor's decomposition in the gas and the growth of nuclei are left out, so a ratio of first steps' rates isn't a film's selectivity. This method's transition states missed our check against measurements: r²SCAN+rVV10 put 18 of 19, mostly of small molecules on silicon and metals, lower against the gas than experiments do, and was off by 0.38 eV on average (76% of their mean size, or 3.7 decades in a rate at 250 °C), and rev-vdW-DF2 by 0.30 eV (59%). A second check judged r²SCAN+rVV10's mean errors by pass marks that we fixed beforehand. Its measurements are mostly of small molecules, and its desorptions mostly of weakly bound ones, near 200 K. The 55 free-energy barriers to desorption from metals were 22% off, mostly too high, which passes, but is no better than guessing one value for all (rev-vdW-DF2 was 30% off, mostly too low, and misses). Without Au and Ag r²SCAN+rVV10's error is 32%, which would miss. The 31 on bare oxides and graphite were 18% off, which passes (rev-vdW-DF2 was 29% off, and misses). The 20 prefactors of desorption were 1.5 decades off, mostly too high, which only just passes, but is no better than guessing one value for all. The 16 free-energy barriers to a first reaction on metals were 26% off, mostly too low, which misses (rev-vdW-DF2 was 26% off, mostly too low, and misses). The 14 free-energy barriers to a layer's decomposition on metals were 51% off, mostly too high, which misses, and is no better than guessing one value for all (rev-vdW-DF2 was 50% off, and misses). The worst was four times too high, in a perfect layer that left its fragments no free site, and 3 more layers gave no value. The 10 chances that a precursor reacts at a collision were 4.2 decades off, too high in 8, which misses, and is no better than guessing one value for all (rev-vdW-DF2 was 4.0 decades off, too high in 8, and misses). About half of those references are our estimates from the dose that saturates a face, whereas the calculation is for its best site. The 12 chances that H₂ or CH₄ reacts at a collision with a metal were 1.6 decades off, too high in 12, which passes (rev-vdW-DF2 was 1.0 decades off, too high in 10, and passes). The 43 full layers' densities were 27% off, which misses. On metals the outcome was right for 42 of 43 molecules that react on heating, and 18 of 27 that leave whole, which misses. Another 5 of its slowest cases hadn't ended. No rate was checked for a precursor of Mo, Ru or Hf, on a native oxide, or for any precursor on a layer.", "definitions": "Energies are electronic ones, in eV, with no zero-point term. A binding energy, a top and a reaction energy count from the surface and the molecule apart, and are negative where they lie lower. A reaction's top is its highest saddle, or what stands in for one, and its products may lie higher still. Its barrier is that top above the whole molecule's bound state, as it's given. No barrier was searched between that state and the gas or a path's start, so the desorption barrier is taken as the binding's size. A reaction's values are those of the site where its path was followed, and its product may lie lower at another. A table of the fastest reaction's rates takes each method's own fastest at each temperature. Where an earlier saddle is given, though, it does lie between the gas and the bound state, and the top is the highest after it. But on a layer each reaction's way in from the gas was followed too, and gives the top where it's the harder step. A layer's loss counts from the intact layer, with any co-reactant apart. It's that of one of the better-held molecules, so a weaker one may go sooner, and the last ones later. A method that has no value for it is given r²SCAN+rVV10's in the fates. Those and the uptakes are a freshly dosed layer's, before any co-reactant. A star marks what is bound to the surface, and ·H a molecule or ligand that has taken up a hydrogen.", "rates": {"about": "Rates are by transition-state theory, from each named method's energies on r²SCAN+rVV10's structures, with a value for each temperature. The spread is the range of the methods' logarithms. rev-vdW-DF2 and optB88-vdW are close kin, so their agreement shows little. Gases are ideal, with their translation, rigid rotation, symmetry number and spin. Calculated vibrations are r²SCAN+rVV10's harmonic ones, of the whole molecule and of the surface's light atoms that it engages. A small imaginary one counts as real, and any under 50 cm⁻¹ is raised to that. Vibrations from the clean face are r²SCAN+rVV10's harmonic ones for the same sort of state without the inhibitor, so they leave out any entropy that crowding takes. Estimated vibrations come from a rule of ours, which turns a gas's rigid motions into soft vibrations and is fitted to calculated ones, so their prefactors are only typical ones. On 919 calculated states, most of them outside that fit, it misses the free energy's thermal part by 12% on average (about 13-fold in a rate at 280 °C), and by far more with bulky ligands, so it's shifted to match a like calculated state where there is one. Every site is taken to cover 0.2 nm², to match the calculated one, to ignore its neighbours and to trap each molecule that strikes it while it's empty. Desorption follows from that by detailed balance. Where an earlier saddle lies between the gas and the bound molecule, desorption has to cross that too. “At once” marks a constant over kT/h, about 10¹³ s⁻¹, where this theory fails and no spread is given. A reaction's rate is how fast an unreacted site is converted for good, if that were its only reaction. A product can fall back until its by-product leaves, or until a further step uses it up, which is assumed to take a second. Only the time that a site spends unreacted is counted, unless a reaction's note says otherwise, so a rate can exceed that step's. A reaction with no barrier, whose product lies below the bound molecule, is taken straight from the gas, with no wait as that molecule, so its rate is an upper limit. A layer's group that leaves as a molecule counts as lost only once it's in the gas. An H atom that splits off an arriving molecule on a metal is assumed not to return. The rate includes the wait for a molecule, so it can't exceed the collisions, and methods that all reach that limit may still differ on the barrier. Tunnelling, other conformers and a weakly bound molecule's free gliding are left out, so the spread isn't the whole error. These are single steps on an ideal face, and not rates of growth.", "celsius": [250, 400, 550], "pressures_Pa": {"precursor": 10, "inhibitor": 100, "co-reactant": 100}}, "surfaces": {"Mo(110)": {"is": "bare Mo(110)", "work_function_eV": {"r²SCAN+rVV10": 4.74}}, "hydroxylated cristobalite": {"is": "α-cristobalite SiO₂(101) with 4.9 single silanols per nm²", "slab's_band_edges_from_the_vacuum_eV": {"r²SCAN+rVV10": {"highest_filled": -8.31, "lowest_empty": -1.59}, "HSE06-D3(BJ)": {"highest_filled": -9.17, "lowest_empty": -1.4}}}}, "precursor_on_the_clean_surfaces": {"Mo(110)": {"cell": "1.12 nm², 64 atoms before the gas, 3×3 k-points and 510 eV", "doubts": ["Some of these results are doubtful; see the notes after them."], "whole_molecule": {"held_by": "4 bonds between its Mo and the face's Mo and 8 bonds between its Cl and the face's Mo", "shortest_distances_Å": {"its Mo to the face's Mo": 2.58, "its Cl to the face's Mo": 2.41}, "its_most_stretched_bond": "Mo–Cl, by 16%", "bader_charge_of_the_bound_molecule_e": -1.8, "binding_energy_eV": {"r²SCAN+rVV10": -6.78, "rev-vdW-DF2": -6.31, "optB88-vdW": -6.23, "spread": "0.55 eV (8%)"}, "vibrations": "calculated", "desorption": {"log10_prefactor_per_second_at_400_C": 17.4, "log10_rate_constant_per_second": {"r²SCAN+rVV10": [-46.6, -32.3, -23.3], "rev-vdW-DF2": [-42.0, -28.8, -20.4], "optB88-vdW": [-41.3, -28.2, -19.9], "spread": [5.3, 4.1, 3.4]}}}, "fastest_reaction_by_r²SCAN+rVV10_at_400_C": {"equation": "MoCl₅ → MoCl₄* + Cl*", "doubts": ["Some of these results are doubtful; see the notes after them."], "sort": "scission of its Mo–Cl bond", "bader_charge_of_the_gas's_atoms_at_its_end_e": -2.19, "reaction_energy_eV": {"r²SCAN+rVV10": -7.56, "rev-vdW-DF2": -6.98, "optB88-vdW": -6.85, "spread": "0.71 eV (9%)"}, "vibrations": "calculated", "notes_on_the_results": {"doubts": ["No barrier was found on the path to its product, so its rate is an upper limit."]}}, "notes_on_the_results": {"doubts": ["The search for poses also met a reacted state (MoCl₅ → MoCl₃* + Cl* + Cl*) at about -7.7 eV in r²SCAN+rVV10, below the bound molecule and every product on the surface that is given. No path to it is given, so the molecule may be held more firmly than these values and rates suggest."]}}, "hydroxylated cristobalite": {"cell": "1.63 nm², 112 atoms before the gas, 1×1 k-points and 540 eV", "doubts": ["Some of these results are doubtful; see the notes after them."], "whole_molecule": {"held_by": "1 bond between its Mo and the face's O and 4 hydrogen bonds between its Cl and the face's H", "shortest_distances_Å": {"its Mo to the face's O": 1.86, "its Cl to the face's H": 1.83}, "its_most_stretched_bond": "Mo–Cl, by 13%", "bader_charge_of_the_bound_molecule_e": -0.26, "binding_energy_eV": {"r²SCAN+rVV10": -1.05, "rev-vdW-DF2": -0.86, "optB88-vdW": -1.07, "HSE06-D3(BJ)": -1.16, "spread": "0.30 eV (29%)"}, "vibrations": "calculated and estimated", "desorption": {"log10_prefactor_per_second_at_400_C": 12.7, "log10_rate_constant_per_second": {"r²SCAN+rVV10": [6.9, 8.2, 9.0], "rev-vdW-DF2": [7.0, 8.2, 9.1], "optB88-vdW": [7.0, 8.3, 9.1], "HSE06-D3(BJ)": [6.3, 7.7, 8.6], "spread": [0.7, 0.6, 0.5]}}}, "fastest_reaction_by_r²SCAN+rVV10_at_400_C": {"equation": "O–H* + MoCl₅ → O–MoCl₄* + HCl", "doubts": ["Some of these results are doubtful; see the notes after them."], "sort": "exchange of its Cl with the face's O–H", "lengths_at_its_top_Å": {"O–H, parting": 1.3, "H–Cl, forming": 1.49, "Mo–O, forming": 1.85}, "earlier_saddle_on_the_way_to_the_bound_molecule_eV": {"r²SCAN+rVV10": -0.44, "rev-vdW-DF2": -0.26, "optB88-vdW": -0.48, "HSE06-D3(BJ)": -0.49, "spread": "0.23 eV (52%)"}, "reaction_energy_with_the_by_product_in_the_gas_eV": {"r²SCAN+rVV10": -0.53, "rev-vdW-DF2": -0.44, "optB88-vdW": -0.62, "HSE06-D3(BJ)": -0.75, "spread": "0.31 eV (58%)"}, "desorption_barrier_of_the_by_product_eV": {"r²SCAN+rVV10": 0.48, "rev-vdW-DF2": 0.4, "optB88-vdW": 0.45, "HSE06-D3(BJ)": 0.35, "spread": "0.13 eV (27%)"}, "vibrations": "calculated", "log10_prefactor_per_second_at_400_C": 12.7, "notes_on_the_results": {"doubts": ["Its path starts from a form in which a proton has moved. The one way there that DFT traced has a saddle above the rest of its path, at about -0.44 eV in r²SCAN+rVV10. The bound molecule lies behind that too, so it counts in the rate from the gas, but not in the barrier from there. Another way might be lower."]}}, "notes_on_the_results": {"doubts": ["One of the face's protons moved to, or well towards, another atom under the bound molecule. The binding includes that, and no barrier to it was searched for."]}}}, "inhibitor_on_the_clean_surfaces": {"Mo(110)": {"cell": "1.12 nm², 64 atoms before the gas, 3×3 k-points and 510 eV", "whole_molecule": {"held_by": "2 bonds between its S and the face's Mo", "shortest_distances_Å": {"its S to the face's Mo": 2.42}, "bader_charge_of_the_bound_molecule_e": -0.24, "binding_energy_eV": {"r²SCAN+rVV10": -2.05, "rev-vdW-DF2": -1.85, "optB88-vdW": -1.84, "spread": "0.21 eV (10%)"}, "vibrations": "calculated", "desorption": {"log10_prefactor_per_second_at_400_C": 17.8, "log10_rate_constant_per_second": {"r²SCAN+rVV10": [-0.9, 3.3, 5.9], "rev-vdW-DF2": [1.0, 4.8, 7.1], "optB88-vdW": [1.1, 4.9, 7.2], "spread": [2.0, 1.6, 1.3]}}}, "fastest_reaction_by_r²SCAN+rVV10_at_400_C": {"equation": "BuSH → C₄H₉S* + H*", "sort": "a reaction in which its S–H bond parts", "lengths_at_its_top_Å": {"S–H, parting": 1.41}, "bader_charge_of_the_gas's_atoms_at_its_end_e": -1.1, "reaction_energy_eV": {"r²SCAN+rVV10": -3.77, "rev-vdW-DF2": -3.44, "optB88-vdW": -3.4, "spread": "0.37 eV (10%)"}, "vibrations": "calculated and estimated", "log10_prefactor_per_second_at_400_C": 12.4}, "other_reactions": [{"equation": "BuSH → SBu* + H*, by S–H scission", "r²SCAN+rVV10": {"reaction_energy_eV": -3.78}}, {"equation": "BuSH → C₄H₉S* + H*, by C–H scission", "r²SCAN+rVV10": {"reaction_energy_eV": -2.39}}]}, "hydroxylated cristobalite": {"cell": "1.63 nm², 112 atoms before the gas, 1×1 k-points and 540 eV", "whole_molecule": {"held_by": "1 hydrogen bond between its S and the face's H and 1 hydrogen bond between its H and the face's O", "shortest_distances_Å": {"its S to the face's H": 2.18, "its H to the face's O": 2.29}, "bader_charge_of_the_bound_molecule_e": 0.07, "binding_energy_eV": {"r²SCAN+rVV10": -0.71, "rev-vdW-DF2": -0.65, "optB88-vdW": -0.83, "HSE06-D3(BJ)": -0.77, "ωB97M-V": -0.68, "spread": "0.18 eV (25%)"}, "vibrations": "calculated", "desorption": {"log10_prefactor_per_second_at_400_C": 17.2, "log10_rate_constant_per_second": {"r²SCAN+rVV10": [11.8, 13.0, "at once"], "rev-vdW-DF2": [12.3, "at once", "at once"], "optB88-vdW": [10.6, 12.1, 13.0], "HSE06-D3(BJ)": [11.2, 12.6, "at once"], "ωB97M-V": [12.1, "at once", "at once"], "spread": [1.7, null, null]}}}, "fastest_reaction_by_r²SCAN+rVV10_at_400_C": {"equation": "OH* + BuSH → SBu* + H₂O", "sort": "condensation of its S–H with the face's O–H group", "lengths_at_its_top_Å": {"S–H, parting": 1.77, "Si–O, parting": 1.74, "H–O, forming": 1.1, "Si–S, forming": 2.57}, "reaction_energy_with_the_by_product_in_the_gas_eV": {"r²SCAN+rVV10": 0.31, "rev-vdW-DF2": 0.27, "optB88-vdW": 0.15, "HSE06-D3(BJ)": 0.12, "ωB97M-V": 0.28, "spread": "0.19 eV (61%)"}, "desorption_barrier_of_the_by_product_eV": "The products lie under 0.1 eV higher apart than where the path ended, which may be a strained state.", "vibrations": "calculated", "log10_prefactor_per_second_at_400_C": 11.7}, "other_reactions": [{"equation": "BuSH → SBu* + H*, by S–H scission, opening one of the face's Si–O bonds", "r²SCAN+rVV10": {"reaction_energy_eV": 0.96}, "notes_on_the_results": {"doubts": ["At 400 °C its product mostly falls back."]}}]}}, "inhibitor_layers": {"Mo(110)": {"form": "a layer of C₄H₉S from BuSH, held by S–Mo bonds (BuSH → C₄H₉S* + ½ H₂)", "molecules_in_the_cell": 9, "molecules_per_nm2": 5.9, "height_Å": 7.8, "bonds_to_the_face": {"S–Mo": {"for_each_molecule": 3.0, "mean_Å": 2.52}}, "share_of_the_face_hidden_from_above": 1.0, "widest_opening_from_above_Å": 0.0, "widest_opening_with_one_missing_Å": 0.5, "energy_of_adding_the_first_eV": {"r²SCAN+rVV10": -3.02, "rev-vdW-DF2": -2.81, "optB88-vdW": -2.8, "spread": "0.22 eV (7%)"}, "loss_by_heat": {"equation": "C₄H₉S* → C₄H₉* + S*", "doubts": ["Some of these results are doubtful; see the notes after them."], "reaction_energy_eV": {"r²SCAN+rVV10": -0.21, "rev-vdW-DF2": -0.24, "optB88-vdW": -0.14, "spread": "0.10 eV (48%)"}, "vibrations": "calculated and estimated", "notes_on_the_results": {"doubts": ["By r²SCAN+rVV10 at 400 °C its product mostly falls back, so its rate of crossing is an upper limit on its decomposing by this path.", "In C₄H₉S* → C₄H₉* + S* nothing was followed to the gas. Its products were reached by no joined path, and may still lie far above their lowest places. So the molecule may decompose nearly as fast as it crosses that top.", "Its reaction energy is that of a lower form of the product, to which no way was calculated.", "The layer is crowded, in that its weakest molecule gains 0.7 eV less than a lone one in r²SCAN+rVV10. Any one molecule's loss can relieve that, so a fast loss may only thin the layer."]}}, "loss_by_H₂": {"equation": "C₄H₉S* + H₂ → BuSH + H*", "doubts": ["Some of these results are doubtful; see the notes after them."], "reaction_energy_with_the_by_product_in_the_gas_eV": {"r²SCAN+rVV10": 1.88, "rev-vdW-DF2": 1.78, "optB88-vdW": 2.0, "spread": "0.22 eV (12%)"}, "vibrations": "calculated", "log10_rate_per_molecule_per_second": {"r²SCAN+rVV10": [-10.2, -4.6, -2.1], "rev-vdW-DF2": [-7.8, -3.8, -1.6], "optB88-vdW": [-9.7, -5.4, -2.9], "spread": [2.4, 1.6, 1.3]}, "notes_on_the_results": {"doubts": ["Its saddle is that of one stage of the reaction, and wasn't joined to the reactants and the product, so a higher one may lie on the way.", "The saddle relaxes back to a split H₂, whose energy is known only in r²SCAN+rVV10. The other methods' rates shift that by their median difference in 35 like losses on this face.", "This is of H₂'s binding. No bound state of the whole molecule was found.", "The layer is crowded, in that its weakest molecule gains 0.7 eV less than a lone one in r²SCAN+rVV10. Any one molecule's loss can relieve that, so a fast loss may only thin the layer."]}}}, "hydroxylated cristobalite": {"no_layer": "No layer was built, since by r²SCAN+rVV10 the whole molecule leaves within a second even at 100 °C, and no reaction that was found would leave a lasting product within an hour at 1 kPa and up to 400 °C."}}, "precursor_on_a_full_layer": {"Mo(110)": {"note": "These take the layer as given, though r²SCAN+rVV10 doesn't show it to stay at 250 or 400 or 550 °C.", "cell": "1.54 nm², with 214 atoms in the slab and its layer, 2×2 k-points and a cutoff of 510 eV", "doubts": ["Some of these results are doubtful; see the notes after them."], "whole_molecule": {"held_by": "the charge that it has traded with the surface, with no bond or hydrogen bond, going by distances", "shortest_distances_Å": {"its Mo to an inhibitor's H": 2.75}, "height_of_its_Mo_above_the_undisturbed_layer's_highest_heavy_atom_Å": 2.9, "bader_charge_of_the_bound_molecule_e": -0.74, "binding_energy_eV": {"r²SCAN+rVV10": -1.75, "rev-vdW-DF2": -1.33, "optB88-vdW": -1.53, "spread": "0.42 eV (24%)"}, "vibrations": "estimated", "desorption": {"log10_prefactor_per_second_at_400_C": 16.8, "log10_rate_constant_per_second": {"r²SCAN+rVV10": [1.4, 4.8, 7.0], "rev-vdW-DF2": [5.4, 8.0, 9.6], "optB88-vdW": [3.5, 6.5, 8.4], "spread": [4.0, 3.2, 2.6]}}}, "notes_on_the_results": {"doubts": ["The whole precursor binds more strongly once it has entered between the inhibitors, which is listed as a reaction.", "The bound precursor is partly or wholly an ion, with no bond to the face or the layer. Such ions repel, so this binding holds only for about one to a cell, and doesn't show that they would fill the sites. No hybrid checked that transfer of charge, which semilocal functionals tend to overstate."]}}}, "precursor_on_a_layer_with_one_molecule_missing": {"Mo(110)": {"note": "These take the layer as given, though r²SCAN+rVV10 doesn't show it to stay at 250 or 400 or 550 °C.", "cell": "1.54 nm², with 200 atoms in the slab and its layer, 2×2 k-points and a cutoff of 510 eV", "doubts": ["Some of these results are doubtful; see the notes after them."], "not_searched": ["The products of scission of its Mo–Cl bond didn't keep their bonds as DFT relaxed them."], "whole_molecule": {"held_by": "the charge that it has traded with the surface, with no bond or hydrogen bond, going by distances", "shortest_distances_Å": {"its Cl to an inhibitor's H": 2.59}, "height_of_its_Mo_above_the_undisturbed_layer's_highest_heavy_atom_Å": 1.5, "bader_charge_of_the_bound_molecule_e": -0.89, "binding_energy_eV": {"r²SCAN+rVV10": -2.23, "rev-vdW-DF2": -1.7, "optB88-vdW": -1.92, "spread": "0.53 eV (24%)"}, "vibrations": "estimated", "desorption": {"log10_prefactor_per_second_at_400_C": 16.8, "log10_rate_constant_per_second": {"r²SCAN+rVV10": [-3.3, 1.2, 4.1], "rev-vdW-DF2": [1.8, 5.2, 7.3], "optB88-vdW": [-0.2, 3.6, 6.0], "spread": [5.1, 4.0, 3.2]}}}, "fastest_reaction_by_r²SCAN+rVV10_at_400_C": {"doubts": ["Some of these results are doubtful; see the notes after them."], "sort": "an attack at the S that anchors the inhibitor, with a ligand going to the face's Mo", "reaction_energy_eV": {"r²SCAN+rVV10": -4.33, "rev-vdW-DF2": -4.27, "optB88-vdW": -4.29, "spread": "0.06 eV (1%)"}, "vibrations": "estimated", "log10_prefactor_per_second_at_400_C": 12.2, "notes_on_the_results": {"doubts": ["A constrained structure stands in for its transition state, so its rate is rough.", "Its top is a structure with the whole precursor held where its way in between the inhibitors was hardest in the learned potential. That top, and so the barrier, are those of getting in between the inhibitors, and not of the change in bonds.", "The surface without what leaves was built afresh from the undisturbed layer, which gave a lower form than the search's own. No path to that form was searched.", "Other bonds changed too, or an inhibitor was pushed up, and the energies include that."]}}, "notes_on_the_results": {"doubts": ["The whole precursor binds more strongly once it has entered between the inhibitors, which is listed as a reaction.", "The bound precursor is partly or wholly an ion, with no bond to the face or the layer. Such ions repel, so this binding holds only for about one to a cell, and doesn't show that they would fill the sites. No hybrid checked that transfer of charge, which semilocal functionals tend to overstate."]}}}, "comparison": {"about": "These are calculated steps on ideal slabs, and no forecast of whether or where a film grows, even where the methods agree. A rule that we built on such steps called 22 of 50 published cases of selective deposition rightly (44%), where always saying “no selectivity” gets 25. What follows comes from the same states as the rates above. The precursor's uptake is how often an empty site gains it for at least a second. Where the bound molecule stays that long, every collision is assumed to count, less any that a calculated saddle before that state turns back. Otherwise it's the collisions times the chance of its likeliest reaction that leaves its central atom there. It has a range where a product can fall back or carry that atom off, or where the whole molecule, if it ignored its neighbours, would fill most sites but leaves within a second, as the further step that uses that state up takes a second or no time. Where r²SCAN+rVV10 has a by-product leave within that second, its calculated exit is the further step, and gives no range. By our own criterion the inhibitor stays where a lone molecule takes the layer's form within 100 s at 100 Pa, and then can't return to the gas within a second. A form that loses an H to a metal, or an acidic one to a bare metallic nitride's N or a metal's adsorbed O (whose hop to the metal is assumed), stays instead unless it's over 0.2 eV uphill in free energy, with that H adsorbed or gone as H₂ at 0.1 Pa, and always where we lack the H's energy. The layer is then taken to be complete, unless heat removes one of its molecules, or takes one over the top of a scission on a metal (other than a β hydrogen's), within a second, which may only thin it, and the precursor then has no rate. Nor has it where a form that wouldn't last crosses such a top, or loses one of two fragments other than H, sooner than it returns to the gas. Otherwise, where no form stays the surface is taken to be clean, though a few molecules may still break there, and where only another form does, whose layer wasn't calculated, the precursor has no rate. A layer is full by our own cut-off on what a further molecule gains, and a missing molecule's site is as it was before the inhibitor came. Further bonds, cross-links and reactions of a molecule's leftover ligands are left out, and only a few sorts of loss were searched. A form that has given off a by-product is assumed not to return, though on a hydroxylated oxide it might, by taking a neighbouring OH's proton.", "the_inhibitor's_fate": {"Mo(110)": {"r²SCAN+rVV10": ["thins or decomposes", "thins or decomposes", "thins or decomposes"], "rev-vdW-DF2": ["thins or decomposes", "thins or decomposes", "thins or decomposes"], "optB88-vdW": ["thins or decomposes", "thins or decomposes", "thins or decomposes"]}, "hydroxylated cristobalite": {"r²SCAN+rVV10": ["reacts too slowly to stay", "reacts too slowly to stay", "reacts too slowly to stay"], "rev-vdW-DF2": ["reacts too slowly to stay", "reacts too slowly to stay", "reacts too slowly to stay"], "optB88-vdW": ["reacts too slowly to stay", "reacts too slowly to stay", "reacts too slowly to stay"], "HSE06-D3(BJ)": ["reacts too slowly to stay", "reacts too slowly to stay", "reacts too slowly to stay"], "ωB97M-V": ["reacts too slowly to stay", "reacts too slowly to stay", "reacts too slowly to stay"]}}, "log10_of_the_precursor's_uptake_on_Mo(110)_over_that_on_hydroxylated cristobalite": {"without the inhibitor": {"r²SCAN+rVV10": [1.9, 2.8, 3.3], "rev-vdW-DF2": [3.7, 4.2, 4.5], "optB88-vdW": [1.6, 2.6, 3.1], "spread": [2.1, 1.6, 1.4]}}, "at_400_C": {"without the inhibitor": "By r²SCAN+rVV10, on Mo(110) the precursor binds by 6.8 eV and stays, and is assumed to be taken up at every collision, which is an upper limit, as any barrier on its way in is left out. On hydroxylated cristobalite the precursor is taken up by reacting (O–H* + MoCl₅ → O–MoCl₄* + HCl), at about 10^1 s⁻¹. On hydroxylated cristobalite that reaction may have an easier way than the one that is given, so the rate may be too low. Its calculated uptake is at least tenfold faster on Mo(110) by all 3 methods. It's over 1 s⁻¹ on both by r²SCAN+rVV10 and optB88-vdW."}}, "run_times": {"about": "Measured hours of all the calculations that this pair draws on, most of which other records share. A card is a GPU.", "programs": ["dft", "dft", "PET-MAD-S 1.6.0", "simple-dftd3 1.7"], "r²SCAN+rVV10": {"core_hours": 1962.04}, "rev-vdW-DF2": {"core_hours": 302.86}, "optB88-vdW": {"core_hours": 252.02}, "HSE06-D3(BJ)": {"core_hours": 22.02}, "ωB97M-V": {"core_hours": 36.36}, "searches, and other runs": {"core_hours": 643.29, "card_hours": 0.21}}}